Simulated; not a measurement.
{"fragment": "Cu(CH3C(CH2)CH3)", "formula": "CuC4H8", "face": "η₂-CuAl(001)", "about": "Part of a network of reactions for the thermal atomic layer deposition of CuAl on itself. The slab was cut from the crystal at rev-vdW-DF2's lattice (a = 12.064, b = 4.085, c = 6.914 Å), and is 11.3 Å thick, with its lowest 70% of atoms held and Al and Cu outermost. That cell is monoclinic, with β = 124.9°. In rev-vdW-DF2 it had the lowest surface energy of 43 endings of 6 low-index faces that aren't polar, each in its smallest cell, at chemical potentials midway between those of the film's equilibria with its two neighbouring solids. In rev-vdW-DF2's tests of this slab with Cl, CO and an adatom, a finer k-mesh than the energies' moved an energy of adsorption by up to 0.02 eV (1.6%), a wider cell (where the site was the same) by 0.01 eV (1.1%), and more held layers by 0.05 eV (3.6%), where the percentages are of those energies' mean size. The film is taken to be this form of the crystal, though it may grow in another, or be amorphous.", "method": "Plane-wave PAW DFT. rev-vdW-DF2 made the structures and vibrations, from starts that learned potentials proposed, and r²SCAN+rVV10, optB88-vdW and RPBE are single points on those structures. optB88-vdW is close kin to rev-vdW-DF2, so their agreement shows little, and RPBE has no dispersion, so it binds large fragments too weakly. A star marks what is adsorbed. Each fragment is alone in its cell on a clean face, where a film that grows is crowded and rough. Energies are electronic, with no zero-point energy unless they say so. The slab is Al60Cu55, with its lowest 80 atoms held, in a cell of 1.23 nm² by 30 Å, with a dipole correction. Its k-mesh is 2×2 shifted for structures and 3×3 shifted for energies, which are extrapolated from a Gaussian smearing of 0.2 eV. Each energy had a search for lower electronic states. rev-vdW-DF2's also tested for a magnet, and the other methods have spin only where it found one. Free molecules and solids were relaxed in rev-vdW-DF2 too, in cells and meshes of their own, and each method has one cutoff for them and the slab. Atoms count as bonded within 1.22 times the sum of their covalent radii plus 0.1 Å, and hollows of different stacking aren't told apart. Wavenumbers are with the slab held still, so by the reduced mass the stretch of a bond to one of its atoms is too low, by up to about half where that atom is much the lighter.", "search": "The learned potential PET-MAD relaxed 112 starts, which were made by docking it at random sites. It then tried 96 changes to the lowest. Another learned potential relaxed 144 more starts. DFT relaxed 5 of the proposed structures.", "known_errors": ["Against 9 binding energies of H, O and small molecules on Ru, Rh and Ir, derived from measurements, the mean absolute error was 0.33 eV (29% of the mean size) in rev-vdW-DF2, 0.49 (43%) in r²SCAN+rVV10, 0.33 (29%) in optB88-vdW and 0.29 (25%) in RPBE. In rev-vdW-DF2, all of them were too strong. RPBE's error is mostly that of NH₃ and two alkanes, which it binds too weakly or not at all. In rev-vdW-DF2, 7 differences between them of over 0.2 eV (0.61 on average) were 25% off, and 100% had the right sign. So rev-vdW-DF2 missed our pass mark (0.2 eV and 25%, with differences under 50% off and 85% right in sign). Trends between faces are barely tested. No measured case had a halogen, a precursor or a large ligand, or was on Mo or a compound.", "In all 26 whole reactions that were checked against tabulated enthalpies (of metal halides, carbonyls and RuO₄), all four methods put the way from the gaseous precursor to the film too far uphill, by a mean 1.6 to 1.9 eV a molecule (47% to 57% of the mean size). Their spread doesn't show this error, and how it's shared among the steps is unknown.", "A random 75 early fragments were searched again, about three times as hard and from another seed. In rev-vdW-DF2 that found a state over 0.1 eV lower (3% of a mean formation energy) in 6 of them, by at most 0.8 eV. The larger ones among them had had about 50 to 65 starts on PET-MAD, where later ones have 112."], "first_starts_that_became_something_else_on_PET-MAD": {"Cu* + CH3C(CH2)CH3*": 1}, "formation_energy_eV": {"reaction": "Cu(solid) + 4 CH4(g) → Cu(CH3C(CH2)CH3)* + 4 H2(g)", "rev-vdW-DF2": 2.8, "r²SCAN+rVV10": 3.25, "optB88-vdW": 2.71, "RPBE": 3.79, "range": "1.08 eV, 34% of their mean size (0.54 eV without RPBE)", "signs": "agree"}, "in_rev-vdW-DF2": {"bonded": "Cu to 3 Al and 2 Cu", "bonds_to_the_slab_Å": {"Cu1–Al(s)": [2.45, 2.49, 2.66], "Cu1–Cu(s)": [2.48, 2.59]}, "own_bonds_Å": {"Cu1–C2": 2.06, "Cu1–C5": 2.16, "C2–C5": 1.4, "C5–C6": 1.51, "C5–C10": 1.51}, "bader_charge_e": -0.52, "bader_charges_e": {"Cu1": -0.42, "C2": -0.16, "C5": -0.07, "C6": 0.03, "C10": 0.02}, "work_function_eV": {"clean": 4.09, "with_it": 3.74}, "d_band_centre_of_the_bonded_atoms_when_clean_eV": -3.59, "largest_move_of_a_slab_atom_Å": 0.22, "wavenumbers_cm-1": "38 41 56 91 114 141 178 196 221 231 335 372 396 445 735 781 850 914 942 993 1024 1039 1248 1342 1350 1362 1414 1424 1424 1442 1493 2898 2901 2961 2978 2998 3017 3022 3105", "poses_and_their_eV_above_it_on_the_structures_mesh": [["Cu to 3 Al and 2 Cu", 0.0], ["Cu to 3 Al and 2 Cu", 0.04]], "structure_Å": "Cu1 0.00 0.00 1.24; C2 0.10 0.91 3.09; H3 -0.93 0.88 3.45; H4 0.54 1.90 2.99; C5 0.92 -0.22 3.18; C6 0.38 -1.49 3.80; H7 0.57 -1.48 4.89; H8 0.88 -2.39 3.39; H9 -0.70 -1.60 3.65; C10 2.42 -0.07 3.20; H11 2.75 0.80 2.62; H12 2.75 0.07 4.24; H13 2.93 -0.97 2.81; Cu(s) -0.10 -0.02 -1.24; Al(s) 1.09 2.04 -0.07; Cu(s) -1.20 -1.91 -0.03; Al(s) 1.31 -1.74 0.13; Al(s) -2.22 0.43 0.19"}, "run_times": ["a search for a fragment's poses with the learned potential PET-MAD (128 atoms): 705 s on 16 vCPUs (Intel Xeon).", "relaxations with a learned potential, and not DFT (128 atoms): 11 s on one shared H100.", "rev-vdW-DF2 relaxation of a slab, 6 runs (115 to 128 atoms): 109 to 563 s each on 16 vCPUs (AMD EPYC, Intel Xeon).", "rev-vdW-DF2 single point on a slab, with a search for lower electronic states, 3 runs (115 to 128 atoms): 36 to 538 s each on 16 vCPUs (AMD EPYC).", "r²SCAN+rVV10 single point on a slab, with a search for lower electronic states, 2 runs (115 to 128 atoms): 228 to 248 s each on 16 vCPUs (AMD EPYC).", "optB88-vdW single point on a slab, with a search for lower electronic states, 2 runs (115 to 128 atoms): 93 to 135 s each on 16 vCPUs (AMD EPYC, Intel Xeon).", "RPBE single point on a slab, with a search for lower electronic states, 2 runs (115 to 128 atoms): 65 to 85 s each on 16 vCPUs (AMD EPYC).", "rev-vdW-DF2 force constants of an adsorbate by finite differences in the DFT code, 3 runs (128 atoms): 710 to 1,161 s each on 16 vCPUs (AMD EPYC, Intel Xeon)."]}